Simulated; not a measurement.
{"formula": "InGaSb2", "space_group": "P-4m2", "property": "Mössbauer parameters", "of": {"nucleus": "121Sb"}, "method": {"name": "r²SCAN+rVV10", "program": "dft", "known_error": "In our tests its isomer shifts missed 16 measured ones by 0.5 mm/s on average, and its quadrupole couplings missed 83 measured ones of various elements, three of them Sb's, by 10% in the median."}, "notes": ["The parameters are for atoms at rest. Velocities are for the γ ray of 37.13 keV. The coupling is eQVzz, for the ground level's tabulated quadrupole moment Q of −543 mb (Stone, IAEA, INDC(NDS)-0833, 2021).", "The isomer shift is against InSb, from the density at the nucleus by a straight line that is fitted to the measured shifts of 16 sites. In our tests that line put InSb itself at +0.47 mm/s, and not at zero. How well it ranks similar crystals hasn't been tested.", "Spin–orbit coupling is left out, which can move the gradients at and beside In and Sb. In our tests it moved some heavy elements' by next to nothing, and Bi's in Bi₂Se₃ by over half."], "caution": "The crystal's structure or ground state is in some doubt; see the notes after the results.", "values": {"sites": {"Sb": {"isomer_shift_mm_per_s": 0.53, "quadrupole_coupling_mm_per_s": 1.86, "Vzz_1e21_V_per_m2": -4.25, "asymmetry": 0.73, "Vzz_axis": "at right angles to c"}}}, "structure": {"cell": {"a": 4.455, "c": 6.346}, "sites": [["In", "1a", 0, 0, 0], ["Ga", "1c", 0.5, 0.5, 0.5], ["Sb", "2g", 0, 0.5, 0.2674]], "relaxed_in": "r²SCAN+rVV10", "starting_structure": "a calculated one from the Materials Project"}, "ground_state": {"method": "r²SCAN+rVV10", "program": "dft", "energy_above_hull_meV_per_atom": 17, "magnetic_order": "none"}, "notes_on_the_results": {"notes": ["By Löwdin's projections, Sb's valence shell holds 1.45 s and 3.43 p electrons, of which the p orbital along the axis of Vzz holds 1.18 electrons, and the two across it 1.13 each on average. These counts move charge from anions to cations, so they compare only between sites with like neighbours, and to about 0.03 electron. In our tests an imbalance of under 0.2 electron followed the gradient poorly. In a few test crystals an s electron was worth about −19 mm/s of shift, and a p electron +1.", "The remaining notes are on the crystal's structure and ground state.", "Another structure of this formula, one from Alexandria in space group I-42d, lies 11 meV per atom below the crystal.", "In r²SCAN+rVV10, a gap as narrow as this crystal's is often half the real one, or less."]}, "run_times": {"this_property": ["r²SCAN+rVV10 single point with electric field gradients, 2 runs (4 atoms): 10 s (2,916 k-points) and 20 s (7,776 k-points) on 16 vCPUs (AMD EPYC).", "r²SCAN+rVV10 single point (4 atoms, 1,694 k-points): 22 s on 4 vCPUs (AMD EPYC).", "Together these used 9.5 vCPU-minutes."]}}